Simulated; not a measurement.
{"formula": "YVO3", "space_group": "C2/c", "property": "infrared spectrum", "method": {"name": "r²SCAN+U (U = 1 eV on V), from the harmonic vibrations at Γ and the Born charges, with those charges from Berry phases, and with the electronic permittivity in HSE06", "program": "dft", "known_error": "In our tests of r²SCAN on 200 measured infrared and Raman lines of 41 crystals, half of the frequencies were within 1.6% and nine in ten within 7%, soft ones worst, but no intensity was compared with a measurement; none of those tests was on a magnet."}, "notes": ["In our tests HSE06's electronic permittivity was 5% below the measured one in MnO, and 7 to 25% below PBEsol+U's in four oxides.", "By symmetry, the optical modes are 13Ag + 14Bg, seen in Raman spectra alone; and 15Au + 15Bu, seen in infrared spectra alone.", "Only a few kinds of bond are examined in naming a mode's motion, so it may also stretch others.", "The magnetic order has less symmetry than the atoms, and the modes are averaged over its domains, so any splitting that it causes is left out.", "The lines are at their harmonic, transverse frequencies. Stability away from Γ wasn't calculated. Intensities are areas, averaged over directions and for a mole of the formula as it's written. A relative one has the largest as 100, and is null where symmetry forbids the line. Brackets give the direction of the field that is absorbed. Only the main shares of the kinetic energy are given.", "The remaining notes are on the crystal's structure and ground state.", "In our tests on oxides, the gap in r²SCAN with a U missed measured ones by 0.5 eV on average, and was about as often too wide as too narrow.", "r²SCAN+U can choose the wrong magnetic order, or give one to a crystal that really has none."], "caution": "The crystal's structure or ground state is in some doubt; see the notes after the results.", "structure": {"cell": {"a": 9.627, "b": 5.501, "c": 9.219, "beta": 110.49}, "sites": [["Y", "8f", 0.1418, 0.1905, 0.6338], ["V", "4c", 0.25, 0.25, 0], ["V", "4e", 0, 0.2814, 0.25], ["O", "8f", 0.0667, 0.2266, 0.0702], ["O", "8f", 0.1484, 0.4596, 0.8252], ["O", "8f", 0.1706, 0.0411, 0.3653]], "relaxed_in": "r²SCAN+U (U = 1 eV on V)", "starting_structure": "a calculated one from the Alexandria database"}, "values": {"infrared_active_lines": 30, "strongest_line_cm-1": 405, "its_intensity_km_per_mol": 609, "total_intensity_km_per_mol": 5007, "highest_polar_longitudinal_frequency_cm-1": 738, "lines": [{"frequency_cm-1": 106, "symmetry": "Bg", "relative_intensity": null, "raman_active": true, "kinetic_energy": "Y 63%, O 29%"}, {"frequency_cm-1": 107, "symmetry": "Ag", "relative_intensity": null, "raman_active": true, "kinetic_energy": "Y 70%, O 20%"}, {"frequency_cm-1": 130, "symmetry": "Au (∥ b)", "relative_intensity": 0, "raman_active": false, "kinetic_energy": "Y 69%, O 16%"}, {"frequency_cm-1": 139, "symmetry": "Au (∥ b)", "relative_intensity": 0, "raman_active": false, "kinetic_energy": "Y 82%"}, {"frequency_cm-1": 141, "symmetry": "Bu (⊥ b)", "relative_intensity": 6, "raman_active": false, "kinetic_energy": "Y 75%"}, {"frequency_cm-1": 142, "symmetry": "Bg", "relative_intensity": null, "raman_active": true, "kinetic_energy": "Y 70%, V 18%"}, {"frequency_cm-1": 160, "symmetry": "Ag", "relative_intensity": null, "raman_active": true, "kinetic_energy": "Y 90%"}, {"frequency_cm-1": 180, "symmetry": "Bg", "relative_intensity": null, "raman_active": true, "kinetic_energy": "Y 95%"}, {"frequency_cm-1": 195, "symmetry": "Au (∥ b)", "relative_intensity": 39, "raman_active": false, "kinetic_energy": "Y 43%, V 33%, O 24%"}, {"frequency_cm-1": 199, "symmetry": "Bu (⊥ b)", "relative_intensity": 37, "raman_active": false, "kinetic_energy": "Y 43%, O 40%, V 17%"}, {"frequency_cm-1": 201, "symmetry": "Ag", "relative_intensity": null, "raman_active": true, "kinetic_energy": "Y 93%"}, {"frequency_cm-1": 206, "symmetry": "Bg", "relative_intensity": null, "raman_active": true, "kinetic_energy": "O 77%, Y 15%"}, {"frequency_cm-1": 212, "symmetry": "Bu (⊥ b)", "relative_intensity": 13, "raman_active": false, "kinetic_energy": "V 41%, Y 39%, O 21%"}, {"frequency_cm-1": 245, "symmetry": "Bu (⊥ b)", "relative_intensity": 10, "raman_active": false, "kinetic_energy": "O 38%, V 35%, Y 27%"}, {"frequency_cm-1": 251, "symmetry": "Ag", "relative_intensity": null, "raman_active": true, "kinetic_energy": "O 41%, Y 33%, V 26%"}, {"frequency_cm-1": 254, "symmetry": "Au (∥ b)", "relative_intensity": 0, "raman_active": false, "kinetic_energy": "O 84%"}, {"frequency_cm-1": 263, "symmetry": "Bu (⊥ b)", "relative_intensity": 4, "raman_active": false, "kinetic_energy": "O 92%"}, {"frequency_cm-1": 273, "symmetry": "Au (∥ b)", "relative_intensity": 8, "raman_active": false, "kinetic_energy": "V 44%, O 29%, Y 26%"}, {"frequency_cm-1": 274, "symmetry": "Bg", "relative_intensity": null, "raman_active": true, "kinetic_energy": "V 46%, O 43%"}, {"frequency_cm-1": 284, "symmetry": "Bg", "relative_intensity": null, "raman_active": true, "kinetic_energy": "O 47%, Y 28%, V 26%"}, {"frequency_cm-1": 288, "symmetry": "Ag", "relative_intensity": null, "raman_active": true, "kinetic_energy": "O 93%"}, {"frequency_cm-1": 293, "symmetry": "Au (∥ b)", "relative_intensity": 1, "raman_active": false, "kinetic_energy": "V 52%, O 36%"}, {"frequency_cm-1": 309, "symmetry": "Bg", "relative_intensity": null, "raman_active": true, "kinetic_energy": "O 73%, V 24%"}, {"frequency_cm-1": 321, "symmetry": "Bu (⊥ b)", "relative_intensity": 33, "raman_active": false, "kinetic_energy": "V 75%, O 25%"}, {"frequency_cm-1": 322, "symmetry": "Ag", "relative_intensity": null, "raman_active": true, "kinetic_energy": "O 69%, V 28%"}, {"frequency_cm-1": 335, "symmetry": "Au (∥ b)", "relative_intensity": 0, "raman_active": false, "kinetic_energy": "O 83%, V 15%"}, {"frequency_cm-1": 339, "symmetry": "Bu (⊥ b)", "relative_intensity": 50, "raman_active": false, "kinetic_energy": "V 59%, O 39%"}, {"frequency_cm-1": 345, "symmetry": "Au (∥ b)", "relative_intensity": 37, "raman_active": false, "kinetic_energy": "V 52%, O 47%"}, {"frequency_cm-1": 346, "symmetry": "Bu (⊥ b)", "relative_intensity": 46, "raman_active": false, "kinetic_energy": "V 56%, O 42%"}, {"frequency_cm-1": 356, "symmetry": "Bg", "relative_intensity": null, "raman_active": true, "kinetic_energy": "V 49%, O 46%"}, {"frequency_cm-1": 362, "symmetry": "Au (∥ b)", "relative_intensity": 44, "raman_active": false, "kinetic_energy": "V 71%, O 29%"}, {"frequency_cm-1": 365, "symmetry": "Bu (⊥ b)", "relative_intensity": 28, "raman_active": false, "kinetic_energy": "O 70%, V 23%"}, {"frequency_cm-1": 370, "symmetry": "Ag", "relative_intensity": null, "raman_active": true, "kinetic_energy": "O 86%", "motion": "stretches V–O"}, {"frequency_cm-1": 381, "symmetry": "Bu (⊥ b)", "relative_intensity": 51, "raman_active": false, "kinetic_energy": "O 49%, V 48%"}, {"frequency_cm-1": 389, "symmetry": "Ag", "relative_intensity": null, "raman_active": true, "kinetic_energy": "O 86%"}, {"frequency_cm-1": 393, "symmetry": "Bg", "relative_intensity": null, "raman_active": true, "kinetic_energy": "O 98%", "motion": "stretches V–O"}, {"frequency_cm-1": 399, "symmetry": "Au (∥ b)", "relative_intensity": 6, "raman_active": false, "kinetic_energy": "O 69%, V 27%", "motion": "stretches V–O"}, {"frequency_cm-1": 405, "symmetry": "Bu (⊥ b)", "relative_intensity": 100, "raman_active": false, "kinetic_energy": "O 58%, V 40%", "motion": "stretches V–O"}, {"frequency_cm-1": 415, "symmetry": "Au (∥ b)", "relative_intensity": 48, "raman_active": false, "kinetic_energy": "O 83%, V 16%", "motion": "stretches V–O"}, {"frequency_cm-1": 438, "symmetry": "Bg", "relative_intensity": null, "raman_active": true, "kinetic_energy": "O 98%"}, {"frequency_cm-1": 440, "symmetry": "Ag", "relative_intensity": null, "raman_active": true, "kinetic_energy": "O 99%"}, {"frequency_cm-1": 452, "symmetry": "Bg", "relative_intensity": null, "raman_active": true, "kinetic_energy": "O 97%"}, {"frequency_cm-1": 459, "symmetry": "Bu (⊥ b)", "relative_intensity": 75, "raman_active": false, "kinetic_energy": "O 85%"}, {"frequency_cm-1": 480, "symmetry": "Ag", "relative_intensity": null, "raman_active": true, "kinetic_energy": "O 98%", "motion": "stretches V–O"}, {"frequency_cm-1": 491, "symmetry": "Ag", "relative_intensity": null, "raman_active": true, "kinetic_energy": "O 100%"}, {"frequency_cm-1": 499, "symmetry": "Bu (⊥ b)", "relative_intensity": 45, "raman_active": false, "kinetic_energy": "O 94%", "motion": "stretches V–O"}, {"frequency_cm-1": 506, "symmetry": "Bg", "relative_intensity": null, "raman_active": true, "kinetic_energy": "O 98%", "motion": "stretches V–O"}, {"frequency_cm-1": 514, "symmetry": "Au (∥ b)", "relative_intensity": 2, "raman_active": false, "kinetic_energy": "O 96%", "motion": "stretches V–O"}, {"frequency_cm-1": 514, "symmetry": "Bu (⊥ b)", "relative_intensity": 3, "raman_active": false, "kinetic_energy": "O 93%", "motion": "stretches V–O"}, {"frequency_cm-1": 546, "symmetry": "Au (∥ b)", "relative_intensity": 29, "raman_active": false, "kinetic_energy": "O 93%", "motion": "stretches V–O"}, {"frequency_cm-1": 547, "symmetry": "Bg", "relative_intensity": null, "raman_active": true, "kinetic_energy": "O 87%"}, {"frequency_cm-1": 554, "symmetry": "Ag", "relative_intensity": null, "raman_active": true, "kinetic_energy": "O 95%", "motion": "stretches V–O"}, {"frequency_cm-1": 574, "symmetry": "Au (∥ b)", "relative_intensity": 54, "raman_active": false, "kinetic_energy": "O 90%", "motion": "stretches V–O"}, {"frequency_cm-1": 579, "symmetry": "Bu (⊥ b)", "relative_intensity": 49, "raman_active": false, "kinetic_energy": "O 94%", "motion": "stretches V–O"}, {"frequency_cm-1": 691, "symmetry": "Bg", "relative_intensity": null, "raman_active": true, "kinetic_energy": "O 94%", "motion": "stretches V–O"}, {"frequency_cm-1": 699, "symmetry": "Ag", "relative_intensity": null, "raman_active": true, "kinetic_energy": "O 99%", "motion": "stretches V–O"}, {"frequency_cm-1": 705, "symmetry": "Au (∥ b)", "relative_intensity": 3, "raman_active": false, "kinetic_energy": "O 87%", "motion": "stretches V–O"}]}, "ground_state": {"method": "r²SCAN+U", "program": "dft", "energy_above_hull_meV_per_atom": 50, "magnetic_order": "antiferromagnetic"}, "notes_on_the_results": {"notes": ["The Born charges, as means over directions and each element's atoms, are 3.90 for Y, 3.64 for V and −2.51 for O. A line's dipole needn't follow from the mean Born charges, since their principal values run from 2.97 to 4.28 for V and from −3.64 to −1.82 for O.", "The remaining notes are on the crystal's structure and ground state.", "The crystal lies 50 meV per atom above another structure of this formula, a measured one (COD 1531189) in space group Pnma.", "In its magnetic order, a distortion strains the crystal by up to 0.2%, which is averaged out in the structure that is given."]}, "run_times": {"this_property": ["r²SCAN+U finite-difference Γ-point phonons with their ground state (40 atoms, 54 k-points, spin-polarised): 81 min on 16 vCPUs (AMD EPYC).", "r²SCAN+U single point with Berry-phase polarisation, 61 runs (40 atoms, 112 k-points, spin-polarised): 71 s to 4.5 min each on 16 vCPUs, summing to 3.7 h.", "HSE06 single point (40 atoms, 16 k-points, spin-polarised): 55 min on 16 vCPUs (AMD EPYC).", "HSE06 DFPT permittivity and Born charges with their ground state (40 atoms, 16 k-points, further k-points of its own for the field's response, spin-polarised): 18 min on 32 vCPUs (AMD EPYC).", "Together these used 104 vCPU-hours."]}}